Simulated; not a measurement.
{"formula": "CeCuAl", "space_group": "P-62m", "property": "surface energy and work function", "of": {"face": "(1 0 -1 0)", "termination": "Ce, with Cu at 0.55 Å beneath it as cut"}, "method": {"name": "r²SCAN on a slab", "program": "dft"}, "notes": ["The slab is bare and stoichiometric. A learned potential (PET-OMat) chose its cut and starting positions, from which r²SCAN relaxed it.", "The remaining notes are on the crystal's structure and ground state.", "r²SCAN leaves the 4f electron of trivalent Ce at the Fermi level, which can make an insulator a metal. A partly filled 4f shell has several states in r²SCAN, and a calculation can end in one that is up to 0.1 eV per atom above the lowest.", "r²SCAN can give a metal moments that are too large, or that the real one lacks, and can choose the wrong order."], "caution": "Some of these results are doubtful; see the notes after them.", "values": {"surface_energy_J_per_m2": null, "work_function_eV": null}, "structure": {"cell": {"a": 7.035, "c": 4.231}, "sites": [["Ce", "3f", 0.4238, 0, 0], ["Cu", "1a", 0, 0, 0], ["Cu", "2d", "1/3", "2/3", 0.5], ["Al", "3g", 0.7701, 0, 0.5]], "relaxed_in": "r²SCAN", "starting_structure": "a calculated one from the Materials Project", "slab": {"atoms": 18, "thickness_A": 12.2, "surface_cell": {"a": 4.23, "b": 7.04, "gamma": 90.0}}}, "ground_state": {"method": "r²SCAN", "program": "dft", "energy_above_hull_meV_per_atom": 5, "magnetic_order": "antiferromagnetic"}, "notes_on_the_results": {"notes": ["Those differ slightly, which adds to the error of any difference between the runs, and can by itself fail a check.", "The slab, or the cell that it's set against, may not have kept the crystal's state of spins and orbitals. So its figures are unreliable, and none is given as a value.", "The cut breaks 13.4 Ce–Al (3.23 Å), 13.4 Ce–Ce (3.62 to 3.65 Å), 13.4 Ce–Cu (2.97 to 2.99 Å) and 6.7 Cu–Al (2.78 Å) bonds per nm², for the two new faces together.", "The remaining notes are on the crystal's structure and ground state.", "The crystal lies 5 meV per atom above another structure of this formula, one built by analogy with a form of CeAuAl, in space group Pnma.", "In its magnetic order, a distortion shifts atoms by up to 0.01 Å, which is averaged out in the structure that is given."], "on_the_method": {"known_error": "None applies, since it gives no value."}}, "run_times": {"this_property": ["The learned potential PET-OMat, first guess at the structure, which DFT may not use (18 atoms): 7 s on 4 vCPUs (AMD EPYC).", "The learned potential PET-OMat, screening and relaxations of candidate slabs, 5 runs: from 22 s (at most 96 atoms, 1 face) to 3.4 min (at most 96 atoms, 9 faces) on 16 vCPUs, summing to 8.2 min.", "r²SCAN relaxation in a fixed cell, with its SCF unconverged, 3 runs (spin-polarised, cell with vacuum): from 11 min (18 atoms, 54 k-points) to 47 min (36 atoms, 27 k-points) on 16 vCPUs (Intel Xeon), summing to 86 min.", "r²SCAN relaxation in a fixed cell, 3 runs (spin-polarised, cell with vacuum): from 36 min (18 atoms, 54 k-points, 5 steps) to 3.4 h (36 atoms, 27 k-points, 7 steps) on 32 vCPUs (Intel Xeon), summing to 6.4 h.", "r²SCAN single point (18 atoms, 104 k-points, spin-polarised, cell with vacuum): 56 min on 16 vCPUs (Intel Xeon).", "r²SCAN single point, 5 runs (spin-polarised): from 20 min (18 atoms, 650 k-points) to 3.5 h (36 atoms, 65 k-points, cell with vacuum) on 32 vCPUs (Intel Xeon), summing to 7.5 h.", "r²SCAN relaxation in a fixed cell (54 atoms, 18 k-points, spin-polarised, cell with vacuum, 6 steps): 31 min on 16 vCPUs (Intel Xeon).", "r²SCAN single point (54 atoms, 40 k-points, spin-polarised, cell with vacuum): 1.8 h on 16 vCPUs (Intel Xeon).", "r²SCAN single point, with its SCF unconverged, 2 runs (36 atoms, 65 k-points, spin-polarised, cell with vacuum): 93 min to 1.9 h each on 16 vCPUs.", "Together these used 576 vCPU-hours.", "These runs were for 4 cuts of its faces together."]}}